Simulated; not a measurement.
{"formula": "Na3Ag3MgBr8", "space_group": "R-3m", "property": "band gap", "method": {"name": "HSE06, without phonons or spin–orbit coupling, but for the values that name the coupling", "program": "dft", "known_error": "In our tests on 80 compounds of Cu or Ag, HSE06 missed the measured gap by 0.35 eV on average, and was usually too narrow."}, "notes": ["Coordinates of k are in the reciprocal axes of the conventional cell."], "values": {"band_gap_eV": 3.81, "gap_type": "indirect, but nearly direct", "valence_top_at": "zone-boundary point k = (0, 0, 1.5)", "conduction_bottom_at": "Γ", "least_direct_gap_eV": 3.82, "least_direct_gap_at": "Γ", "band_gap_with_spin_orbit_eV": 3.73}, "structure": {"cell": {"a": 8.159, "c": 20.167}, "sites": [["Na", "9d", 0.5, 0, 0.5], ["Ag", "9e", 0.5, 0, 0], ["Mg", "3a", 0, 0, 0], ["Br", "6c", 0, 0, 0.2523], ["Br", "18h", 0.157, 0.843, 0.0768]], "relaxed_in": "r²SCAN+rVV10", "starting_structure": "a calculated one from the Alexandria database"}, "ground_state": {"method": "r²SCAN+rVV10", "program": "dft", "energy_above_hull_meV_per_atom": 20, "band_gap_eV": 3.02, "magnetic_order": "none"}, "notes_on_the_results": {"notes": ["The gap with spin–orbit coupling is HSE06's, less the 0.08 eV that the coupling takes from the gap in r²SCAN on this structure.", "The remaining notes are on the crystal's structure and ground state.", "The crystal's relaxation began in space group C2/m with 15 atoms in the primitive cell, and ended within 0.03 Å of the higher symmetry of space group R-3m."]}, "run_times": {"this_property": ["HSE06 single point with band energies (15 atoms, 16 k-points, bands at 3 k-points): 22 s on 16 vCPUs (Intel Xeon).", "r²SCAN single point, 2 runs (15 atoms): 10 s (3×3×3 k-mesh) and 24 s (5×5×5 k-mesh) on 4 vCPUs (Intel Xeon).", "r²SCAN single point with band energies, 2 runs (15 atoms, 3×3×3 k-mesh): 17 s (bands at 35 k-points) and 19 s (bands at 13 k-points) on 4 vCPUs (Intel Xeon).", "r²SCAN+SOC single point with band energies (15 atoms, 3×3×3 k-mesh, with a search for the band edges over many further k-points): 10 s on 16 vCPUs (Intel Xeon).", "Together these used 13 vCPU-minutes.", "Of these, the runs added for a study of the band edges with spin–orbit coupling (methods run: r²SCAN, r²SCAN+SOC) used 7.3 vCPU-minutes.", "A calculation may also rest on runs that weren't added for it."]}}